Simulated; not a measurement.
{"material": "amorphous In₅₉Al₃₃Si₈ oxide", "nominal_atomic_percent": {"Al": 12.99, "In": 23.23, "O": 60.63, "Si": 3.15}, "how_its_cells_were_made": "The learned potential PET-MAD-S 1.6 cooled 6 melts of about 99 atoms (starting temperature 3400 to 3600 K) at 74 to 80 K/ps, with its pressure corrected to DFT's, to 45% of their starting temperature, and then to 300 K in a few ps. VASP, in r²SCAN+rVV10 without spin, then relaxed each glass's atoms and volume at 0 K. Springs kept the hot anions from pairing. So fast a quench leaves more disorder than a real glass has, and the composition may really crystallise or unmix.", "cell": "Number 2 of 6. One cell's values scatter about the glass's.", "atoms_in_the_cell": {"Al": 13, "In": 23, "O": 60, "Si": 3}, "structure": {"method": "A learned potential's quench, last relaxed in r²SCAN+rVV10 by our DFT code.", "cubic_cell_side_angstrom": 10.743, "positions_angstrom": {"Al": [[5.86, 0.76, 5.27], [1.61, 1.94, 7.77], [6.67, 10.45, 7.66], [0.11, 3.11, 5.58], [2.3, 7.36, 8.97], [7.31, 5.42, 4.82], [2.94, 2.08, 4.75], [8.98, 1.47, 4.02], [9.31, 8.23, 1.86], [0.76, 3.34, 2.41], [0.44, 9.66, 3.65], [7.98, 7.46, 7.27], [8.61, 6.01, 10.03]], "In": [[7.56, 8.98, 10.19], [6.3, 0.99, 1.74], [4.78, 1.73, 8.75], [2.44, 10.07, 6.76], [4.26, 9.66, 10.38], [10.6, 8.59, 6.63], [3.46, 4.73, 3.46], [0.59, 9.37, 10.2], [7.72, 9.36, 4.38], [3.97, 9.87, 3.43], [0.06, 5.09, 7.62], [5.26, 6.66, 9.35], [8.04, 4.09, 2.28], [5.27, 7.84, 5.92], [10.67, 6.05, 4.14], [2.52, 1.1, 1.29], [3.15, 3.99, 9.84], [10.68, 3.4, 10.45], [4.72, 4.49, 6.5], [7.67, 2.67, 7.04], [5.83, 7.08, 2.23], [2.03, 6.11, 1.03], [9.46, 0.75, 1.18]], "O": [[0.85, 9.98, 5.39], [10.49, 7.95, 3.16], [1.08, 7.33, 5.3], [1.3, 8.8, 8.17], [1.38, 5.09, 2.96], [7.16, 6.94, 5.69], [7.66, 1.49, 5.16], [9.68, 3.23, 6.89], [6.3, 2.95, 1.1], [1.23, 3.37, 8.72], [4.19, 3.33, 4.81], [7.47, 6.44, 8.79], [2.96, 0.82, 7.97], [6.1, 9.82, 6.02], [7.1, 8.79, 8.17], [6.41, 5.3, 3.25], [5.75, 8.01, 0.28], [3.44, 5.89, 5.24], [1.99, 6.31, 7.52], [7.72, 4.79, 0.23], [6.14, 0.06, 3.62], [9.5, 9.86, 9.33], [9.54, 10.56, 3.66], [1.74, 4.04, 0.71], [8.68, 8.94, 6.14], [10.01, 4.08, 1.63], [3.87, 6.16, 2.05], [9.47, 1.7, 9.97], [3.25, 8.3, 6.09], [0.23, 0.82, 7.97], [7.64, 10.52, 0.79], [8.85, 5.09, 4.08], [1.63, 2.21, 5.98], [8.2, 0.71, 7.84], [10.03, 5.15, 9.53], [3.92, 0.6, 5.0], [8.85, 7.44, 0.32], [3.81, 3.39, 7.93], [10.39, 2.56, 4.0], [1.98, 10.2, 2.9], [9.65, 6.82, 7.27], [4.44, 10.72, 1.52], [6.74, 4.23, 5.99], [10.3, 9.61, 1.28], [5.72, 10.66, 9.24], [7.75, 8.13, 2.7], [2.37, 2.56, 3.1], [3.74, 2.11, 10.57], [2.31, 10.34, 10.62], [0.68, 4.74, 5.64], [5.23, 4.76, 10.26], [4.99, 6.35, 7.34], [5.06, 8.19, 3.83], [6.73, 2.94, 9.1], [3.83, 8.3, 8.92], [1.18, 7.43, 10.45], [3.13, 6.04, 9.89], [0.53, 1.82, 1.33], [8.23, 1.93, 2.48], [5.87, 1.37, 6.96]], "Si": [[2.42, 6.86, 6.04], [6.49, 3.79, 10.46], [9.56, 0.64, 8.72]]}}, "density": {"method": "The volume that VASP's r²SCAN+rVV10 gave after the learned potential's quench.", "known_error": "It was 4% from the measured density (root mean square) in 45 oxide glasses and dense films.", "g_per_cm3": 5.4}, "thermal_conductivity": {"method": "Calculated by the harmonic theory of Allen and Feldman, in r²SCAN+rVV10 without spin, by our plane-wave PAW DFT code. That relaxed the cell's atoms again at its volume, to 0.003 eV/Å, and found its force constants by perturbation theory, at 500 eV and Γ. They were interpolated to 4×4×4 wavevectors, with the long-ranged forces of the Born charges. A mode's diffusivity sums its couplings to the others by the heat flux, and we gave that sum's delta function a Gaussian's standard deviation of 1.2 meV, which is four spacings of the lower half of the modes. The modes have Bose–Einstein statistics, and the structure is frozen at every temperature. Anharmonicity, the long free paths of sound waves, any electrons' heat and a film's interfaces are left out.", "known_error": "It usually reads low, and it failed its check on films. For about 55 bulk oxide glasses at room temperature, it gave a median 0.8 of the measured value, and 0.65 to 1.1 for eight in ten. About a quarter of those were measured as diffusivities, which we multiplied by our own heat capacities. For 19 oxide and nitride films the median was 0.8 too, but that range was 0.5 to 1.6, and it predicted the changes between one laboratory's films no better than assuming none. In–Zn and In–Ga–Zn oxides read 0.45 to 0.75, and no oxide of Hf or Zr could be checked. Other temperatures are nearly unchecked, and the cold values can be much lower still, as Si₃N₄'s was at 100 K.", "at_300_k_w_per_m_k": 0.742, "along_x_y_and_z_at_300_k_w_per_m_k": [0.758, 0.718, 0.749], "by_temperature_w_per_m_k": {"100 K": 0.391, "150 K": 0.528, "200 K": 0.624, "250 K": 0.693, "300 K": 0.742, "400 K": 0.803, "500 K": 0.837, "600 K": 0.858}}, "dielectric_response": {"method": "Perturbation theory in r²SCAN+rVV10 by our DFT code, on a shifted 2×2×2 mesh, with the ions' part from the harmonic modes at Γ. One soft mode can dominate that part in a cell.", "known_error": "These weren't themselves checked against measurements. In 356 oxide cells both constants were a median 2% above those of a method in VASP, whose static constant erred by about 25% against measured oxides. That one was 1.6 to 1.8 times too high for five of nine films with much La or Zr, and only 0.4 to 0.6 of the four highest measured constants, those of Nb₂O₅, SrTa₂O₆, LaLuO₃ and a bismuth borate.", "electronic_dielectric_constant": 3.66, "static_dielectric_constant": 11.8, "mean_born_charges_e": {"Al": 2.81, "In": 3.21, "O": -2.0, "Si": 3.22}}, "run_times": ["r²SCAN+rVV10 relaxation, perturbation theory with a field and Allen–Feldman sums in our DFT code (99 atoms): 399 s on 16 vCPUs (AMD EPYC)."]}